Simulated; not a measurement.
{"formula": "Hf4Zn3Ga", "space_group": "Pmmm", "property": "plasma frequency and Fermi velocity", "method": {"name": "r²SCAN", "program": "The DFT code and BoltzTraP2 26.3.1", "known_error": "In our tests on 28 metals, its plasma frequencies missed the measured ones by 13% in the median and were mostly too high, most of all in the magnets Fe and FeSn, at 1.7 and 2.6 times the measured."}, "notes": ["BoltzTraP2 interpolated the bands from 4320 irreducible k-points. The sums over the Fermi surface are at 300 K, without spin–orbit coupling. The plasma frequency is Drude's, unscreened. All electrons are taken to have one mean free path λ, which isn't calculated. Correlations that make electrons heavier are left out."], "values": {"plasma_frequency_eV": 3.33, "rms_fermi_velocity_1e5_m_per_s": 3.87, "resistivity_times_mean_free_path_1e-16_ohm_m2": 18.3, "lowest_plasma_frequency_eV": 2.89, "highest_plasma_frequency_eV": 3.62, "resistivity_times_mean_free_path_along_best_axis_1e-16_ohm_m2": 15.2, "resistivity_times_mean_free_path_along_worst_axis_1e-16_ohm_m2": 25.2}, "structure": {"cell": {"a": 3.726, "b": 4.366, "c": 8.741}, "sites": [["Hf", "1a", 0, 0, 0], ["Hf", "1c", 0, 0, 0.5], ["Hf", "2r", 0, 0.5, 0.2506], ["Zn", "1f", 0.5, 0.5, 0], ["Zn", "2s", 0.5, 0, 0.2446], ["Ga", "1h", 0.5, 0.5, 0.5]], "relaxed_in": "r²SCAN", "starting_structure": "a calculated one from the Alexandria database"}, "ground_state": {"method": "r²SCAN", "program": "dft", "energy_above_hull_meV_per_atom": 72, "magnetic_order": "none"}, "notes_on_the_results": {"notes": ["The plasma frequency is 3.62 eV along b, 3.43 along c and 2.89 along a, with a root mean square of 3.33. On their own k-mesh, these sums have 0.50 states per eV and atom at the Fermi level.", "The resistivity times λ is 15.2 × 10⁻¹⁶ Ω m² along b, 17.0 along c and 25.2 along a, with a harmonic mean of 18.3."]}, "run_times": {"this_property": ["r²SCAN single point with band energies (8 atoms, 336 k-points, bands at 100 k-points): 14 s on 4 vCPUs (AMD EPYC).", "r²SCAN single point with band energies, 9 runs (8 atoms, 336 k-points): from 10 s (bands at 252 k-points) to 58 s (bands at 2,160 k-points) on 16 vCPUs, summing to 4.4 min.", "BoltzTraP2, band interpolation and Boltzmann transport, 4 runs (8 atoms, 7 bands): from 4 s (100 irreducible k-points) to 13 s (1,650 irreducible k-points) on 4 vCPUs (AMD EPYC), summing to 26 s.", "BoltzTraP2, band interpolation and Boltzmann transport (8 atoms, 7 bands, 4,320 irreducible k-points): 67 s on 32 vCPUs (AMD EPYC).", "Together these used 1.8 vCPU-hours."]}}